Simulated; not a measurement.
{"formula": "SnTaF7", "space_group": "P2_1/m", "property": "relaxed structure and formation energy", "method": {"name": "r²SCAN", "program": "dft", "known_error": "On layered and molecular crystals in our tests, it missed measured formation enthalpies by 0.09 eV per atom on average, and without dispersion forces made volumes 4% too large. Its competing phases and elements may have used one too. Put on one zero, their energies agreed within 0.13 meV per atom in nine of ten, but about one magnetic run in fifty ended in another state."}, "notes": ["The values with spin–orbit coupling rest on a further run, with no atom moved. All the others leave it out.", "The hull is built from a list of measured and predicted phases of these elements, in the same method. Most of those were relaxed by a learned potential and then loosely by DFT, which in a few left the potential's cell as it was.", "In our tests the cohesive energies of 22 transition metals missed by 0.4 eV per atom on average, and a compound carries its elements' errors in proportion.", "A label such as F1 counts that element's sites, in the structure's order.", "The formation energy is relative to grey Sn, bcc Ta and F₂ molecules.", "Our list of phases has no other structure of this formula, so none was compared.", "The gap of a halide in r²SCAN is typically 25 to 35% too narrow, by our tests.", "With spin–orbit coupling a gap in r²SCAN is usually too narrow, so it needn't be nearer the real one than the gap without."], "caution": "Some of these results are doubtful; see the notes after them.", "structure": {"cell": {"a": 5.009, "b": 7.32, "c": 6.743, "beta": 92.66}, "sites": [["Sn", "2e", -0.0715, 0.25, 0.323], ["Ta", "2e", 0.4555, 0.25, 0.7972], ["F", "2e", 0.1607, 0.25, 0.9637], ["F", "2e", 0.5815, 0.25, 0.5115], ["F", "2e", 0.6205, 0.25, 0.0806], ["F", "4f", 0.2096, 0.0693, 0.6578], ["F", "4f", 0.3179, 0.545, 0.1981]], "relaxed_in": "r²SCAN", "before_relaxation": {"source": "a calculated one from the Open Quantum Materials Database", "space_group": "P2_1/m", "cell": {"a": 4.721, "b": 7.117, "c": 6.553, "beta": 93.89}, "sites": [["Sn", "2e", 0.0147, 0.25, 0.3176], ["Ta", "2e", 0.4615, 0.25, 0.7918], ["F", "2e", 0.1328, 0.25, 0.9514], ["F", "2e", 0.5982, 0.25, 0.5093], ["F", "2e", 0.6218, 0.25, 0.0795], ["F", "4f", 0.194, 0.069, 0.6409], ["F", "4f", 0.3101, 0.5281, 0.196]]}}, "values": {"formation_energy_eV_per_atom": -3.145, "energy_above_hull_meV_per_atom": 0, "cohesive_energy_eV_per_atom": 5.07, "band_gap_eV": 4.62, "gap_is_direct": false, "least_direct_gap_eV": 4.66, "density_g_per_cm3": 5.82, "volume_Å3_per_atom": 13.72, "magnetic_order": "none", "formation_energy_with_spin_orbit_eV_per_atom": -3.138, "band_gap_with_spin_orbit_eV": 4.49, "least_direct_gap_with_spin_orbit_eV": 4.57, "dimensions_of_bonding": 2, "is_polar": false, "nearest_neighbours_Å": {"Ta–F": 1.88, "Sn–F": 2.19}, "neighbours": {"Sn": "5 F (4 at 2.19 to 2.44 and 1 at 2.74 Å) [2 more F at 2.92 Å]", "Ta": "7 F at 1.88 to 2.05 Å", "F1": "1 Ta at 1.90 Å and 1 Sn at 2.74 Å (Ta–F–Sn 154°)", "F2, F3 and F4": "1 Ta at 2.01 to 2.05 Å and 1 Sn at 2.19 to 2.44 Å (Ta–F–Sn 141 to 159°)", "F5": "1 Ta at 1.88 Å"}, "lowest_mixture_of_other_formulas": [{"formula": "TaF5", "space_group": "C2/m", "share_of_atoms": 0.667, "formation_energy_eV_per_atom": -3.468, "structure_is_from": "the Materials Project"}, {"formula": "SnF2", "space_group": "Pbcn", "share_of_atoms": 0.333, "formation_energy_eV_per_atom": -2.406, "structure_is_from": "our own calculations"}], "energy_above_that_mixture_meV_per_atom": -30}, "notes_on_the_results": {"notes": ["DFT reaches this structure both by itself and after a learned potential has taken the relaxation's first steps. No distortion of lower symmetry was looked for, except any that an order of spins or orbitals brings, so the crystal may be unstable against one.", "The crystal's relaxation moved far from the starting structure.", "Through its 5 F, Sn shares corners with 5 Ta. Through its 7 F, Ta shares corners with 5 Sn.", "The strongest bonds, judged by their lengths, form layers, and the shortest contact between those is Sn–F at 2.74 Å.", "The SnF₂ in the mixture lies 4 meV per atom below a measured form, which is in space group C2/c (COD 1523455).", "The relaxed crystal is itself among the listed phases, one built by analogy with a form of PbTaF₇.", "No moments survive from a start with parallel spins.", "The band gap is indirect, from a point near k = (0.13, 0.12, −0.33) to the zone-boundary point k = (0.5, 0, −0.5). The least direct gap lies at a point near k = (0.29, 0, −0.39). Here k is in the reciprocal axes of the conventional cell."]}, "run_times": {"relaxation_and_ground_state": ["The learned potential PET-MAD, first guess at the structure, which DFT may not use (18 atoms): 17 s on 4 vCPUs (AMD EPYC).", "r²SCAN single point, 3 runs (18 atoms): from 10 s (24 k-points) to 27 s (48 k-points, spin-polarised) on 4 vCPUs (AMD EPYC), summing to 50 s.", "r²SCAN relaxation, 3 runs (18 atoms): from 11 s (36 k-points, 8 steps) to 15 s (40 k-points, 10 steps) on 16 vCPUs (AMD EPYC), summing to 38 s.", "r²SCAN relaxation (18 atoms, 24 k-points, 5 steps): 11 s on 4 vCPUs (AMD EPYC).", "r²SCAN single point with band energies, 2 runs (18 atoms, 40 k-points): 7 s (bands at 59 k-points) and 11 s (bands at 89 k-points) on 16 vCPUs (AMD EPYC).", "r²SCAN+SOC single point with band energies, 2 runs (18 atoms, 24 k-points): 11 s (with a search for the band edges over many further k-points) and 12 s (bands at 16 k-points) on 16 vCPUs (AMD EPYC).", "Together these used 26 vCPU-minutes."]}}